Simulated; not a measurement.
{"formula": "Na2Tl2B10O17", "space_group": "C2/c", "property": "band gap", "method": {"name": "HSE06, without phonons or spin–orbit coupling, but for the values that name the coupling", "program": "dft", "known_error": "In our tests on 56 compounds of Tl, Pb or Bi, HSE06 without spin–orbit coupling missed the measured gap by 0.5 eV on average, and was usually too wide."}, "notes": ["HSE06's band edges were sought on its k-mesh, at points where the ground state's bands lie at or near their edges, and where its own levels pointed to a narrower gap. So a place that symmetry doesn't fix is usually taken from those bands, and is only rough.", "The change that spin–orbit coupling makes to the gap is from HSE06 made self-consistent with it.", "HSE06's band edges weren't searched for again with the coupling, so its gap with that may really be narrower.", "In our tests on 16 gaps under 4 eV, HSE06 with the coupling was 0.2 eV narrower than measured on average, and it can be 1 eV narrower in an ionic crystal.", "Coordinates of k are in the reciprocal axes of the conventional cell."], "caution": "The crystal's structure or ground state is in some doubt; see the notes after the results.", "structure": {"cell": {"a": 21.852, "b": 6.469, "c": 10.936, "beta": 105.78}, "sites": [["Na", "8f", 0.2335, 0.0451, 0.1851], ["Tl", "8f", 0.0711, 0.1885, 0.0779], ["B", "8f", 0.0553, 0.3146, 0.7365], ["B", "8f", 0.1443, 0.3308, 0.6389], ["B", "8f", 0.1547, 0.1322, 0.8449], ["B", "8f", 0.1648, 0.2313, 0.4315], ["B", "8f", 0.1832, 0.4175, 0.0044], ["O", "4e", 0, 0.5991, 0.25], ["O", "8f", 0.0795, 0.3866, 0.6427], ["O", "8f", 0.0851, 0.1656, 0.8198], ["O", "8f", 0.1404, 0.1891, 0.5302], ["O", "8f", 0.1688, 0.0906, 0.3421], ["O", "8f", 0.1753, 0.4709, 0.1197], ["O", "8f", 0.1808, 0.2314, 0.7526], ["O", "8f", 0.1834, 0.213, 0.9758], ["O", "8f", 0.1872, 0.43, 0.4177]], "relaxed_in": "r²SCAN", "starting_structure": "a measured one from the Crystallography Open Database"}, "values": {"band_gap_eV": 5.72, "gap_type": "indirect", "valence_top_at": "Γ", "conduction_bottom_at": "near k = (0.26, 0.5, −0.26)", "least_direct_gap_eV": 5.76, "least_direct_gap_at": "zone-boundary point k = (1, 0, 0)", "band_gap_with_spin_orbit_eV": 5.4, "least_direct_gap_with_spin_orbit_eV": 5.5}, "ground_state": {"method": "r²SCAN", "program": "dft", "energy_above_hull_meV_per_atom": 0, "band_gap_eV": 4.69, "band_gap_with_spin_orbit_eV": 4.34, "magnetic_order": "none"}, "notes_on_the_results": {"notes": ["The remaining notes are on the crystal's structure and ground state.", "The ground state's band edges weren't searched for again with spin–orbit coupling, so its gap with that may be too wide."]}, "run_times": {"this_property": ["HSE06 single point with band energies, 2 runs (62 atoms): 33 s (6 k-points, bands at 3 k-points) and 50 s (9 k-points, bands at 6 k-points) on 16 vCPUs (AMD EPYC).", "HSE06+SOC single point with band energies (62 atoms, 6 k-points, bands at 3 k-points): 3.7 min on 32 vCPUs (Intel Xeon).", "Together these used 2.4 vCPU-hours."]}}